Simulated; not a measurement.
{"formula": "LiCl·H2O", "space_group": "Cmcm", "property": "point defect", "of": {"defect": "interstitial Li"}, "method": {"name": "HSE06 supercell at one k-point, with the atoms held where r²SCAN left them after a search in PBEsol, and corrected for its size", "program": "VASP 6.6.1, with our DFT code for the band gap and the permittivities, and pydefect 0.10.1 for the correction"}, "notes": ["Charges from +1 to −1 were calculated, in a supercell of 80 atoms whose images lie 10.7 Å apart. There, at one mean-value k-point, away from Γ, VASP relaxed seven defect structures with PBEsol, and then, with r²SCAN, the best at each charge that the defect held. A relaxation stops, often at its first step in the second functional, once it is predicted to gain under 4 meV more in the first or 8 meV in the second, and that gain is counted. One that runs out of steps may have up to 50 meV left. The size correction (after Kumagai and Oba) uses a static permittivity of 8.6 to 9.5 by axis.", "Only its likeliest places were calculated, so a lower one may have been missed. Only the nearest neighbours are listed, so longer bonds may be left out.", "The remaining notes are on the crystal's structure and ground state.", "The gap in r²SCAN is typically 20 to 30% too narrow, by our tests."], "caution": "Some of these results are doubtful; see the notes after them.", "values": {"host_band_gap_eV": 6.94, "stable_charges": [1], "further_charges_may_be_stable": true, "transition_levels": []}, "structure": {"cell": {"a": 7.592, "b": 7.681, "c": 7.591}, "sites": [["Li", "4a", 0, 0, 0], ["Li", "4c", 0, 0.3197, 0.25], ["O", "8f", 0, 0.2652, 0.507], ["H", "16h", 0.1004, 0.3147, 0.5705], ["Cl", "8g", 0.2389, 0.0248, 0.25]], "relaxed_in": "r²SCAN", "starting_structure": "a measured one from the Crystallography Open Database"}, "ground_state": {"method": "r²SCAN", "program": "our DFT code", "energy_above_hull_meV_per_atom": 0, "magnetic_order": "none"}, "notes_on_the_results": {"notes": ["VASP then ran HSE06 on three of the defect's structures and on the perfect cell, with the atoms held. Those are the states that were stable in r²SCAN or might become so, and the hybrid hasn't tested any other charge. The valence-band top is the perfect cell's highest level, moved by r²SCAN's step from its k-point to the true top, and the gap of 6.9 eV is HSE06's by our DFT code.", "The study in r²SCAN has these doubts. A charge more negative than 0 would be unusual for this defect, and isn't counted. Whether a charge more negative than +1 is stable isn't known, since that turns on an energy that this method can't give. The hybrid ran only on its structures, so a level beside a charge of −1 isn't settled here either.", "As the Fermi level rises through the gap, the defect's charge seems to go from +1 to −1. (+1/−1) isn't settled, and came out 4.59 eV above the valence-band top and 2.35 eV below the conduction-band bottom. It takes more than one electron at once (negative U), and there the charge 0 lies 1.98 eV higher.", "Counting from the valence-band top, the study from r²SCAN's energies, in the same gap, has (+1/−1) at 4.52 eV. Not all of that study's levels are settled.", "At a charge of +1, it has 2 O at 2.00 Å, 4 H at 2.20 Å and 2 Cl at 2.32 Å. At a charge of −1, it has 1 O at 1.78 Å, 2 H at 1.90 Å and 2 Cl at 2.30 to 2.34 Å, and one H atom has moved 2.0 Å off its site.", "At a charge of −1 the defect has more electrons than its kind usually holds. The extra electrons may be trapped on the host's atoms beside it, and no run shows whether they would be lower if trapped far away.", "HSE06 often makes so wide a gap too narrow, by a few tenths of an eV or, in the widest, by over 2 eV, so levels may lie further from one edge or both than is given, and one just inside the true gap may be missed."], "on_the_method": {"known_error": "This sort of defect wasn't checked systematically, but donors' levels deeper than 0.1 eV were 0.3 eV from measured ones on average, and anion vacancies' 0.5 eV."}}, "run_times": {"this_property": ["Our DFT code, r²SCAN single point (20 atoms, 36 k-points): 7 s on 4 vCPUs (AMD EPYC).", "Our DFT code, HSE06 single point with band energies (20 atoms, 32 k-points, bands at 1 k-point): 22 s on 16 vCPUs (AMD EPYC).", "Our DFT code, r²SCAN single point with band energies (20 atoms, 108 k-points, bands at 4 k-points): 10 s on 4 vCPUs (AMD EPYC).", "Our DFT code, r²SCAN DFPT Γ-point phonons, permittivity and Born charges with their ground state (20 atoms, 36 k-points, further k-points of its own for the field's response): 22 s on 16 vCPUs (AMD EPYC).", "pydefect, finite-size charge corrections, 10 runs: 2 to 3 s each on 4 vCPUs, summing to 21 s.", "Its runs, timed or not, include those on the perfect crystal, and the semilocal search for the defect's structures."]}}